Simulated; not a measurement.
{"material": "amorphous SiO₂/largely crystalline HfO₂ with an oxide layer of 75% Ho and 25% Ce", "family": "dipole layers between amorphous silica and largely crystalline hafnia", "design": {"dopant": "Ho", "codopant": "Ce", "share": 25}, "added_cations_1e14_per_cm2": {"Ce": 1.81, "Ho": 5.44}, "method": "Learned potentials made this structure. NEP89 quenched the two films, and PET-MAD relaxed them, and then, with every mass set to 25 u, melted the middle of the stack at 5000 K, held it at 3200 K for 4.5 ps, cooled it to 1400 K in 9 ps and then to 100 K, and relaxed it. r²SCAN in our DFT code at 500 eV (PAW, Γ point, dipole correction) then relaxed it for up to 12 steps, towards 0.12 eV/Å. Atoms tagged 0 stayed where the potentials put them, and those tagged 2 moved as one body. The undoped stacks' and crystalline oxides' values were calculated beforehand in our DFT code, with the same PAW files. A threshold shift is the vacuum step of a blank, which is the same stack with a layer of HfO₂, less this stack's. The learned potential is poor for open 4f shells, so it melted Y in place of Ho, and only the DFT relaxation tells the two apart. There Ho is trivalent, with its 4f electrons held in the core, so their levels are left out of the gap.", "check_against_measurements": "This method missed its check: for six elements, differences between mean shifts were 0.32 V off, where 0.25 was allowed and predicting no change gives 0.44. That supports a large change's direction, and not its size. The other quantities are unchecked. No measured shift was compared for Ce. No measured shift was compared for Ho.", "limits": "There is no silicon channel, gate metal or fixed charge, and the layer was put at the interface by hand. The potentials have no explicit long-range electrostatics. PET-MAD's energies favour large dipoles more than r²SCAN's do, so it probably exaggerates differences between layers. The slab's free faces can set its gap. The melt's height is fixed by an assumed volume for each oxide, which the added thickness mostly repeats.", "note": "This is one small glass. Its step scatters from glass to glass by 0.6 to 1.2 V, depending on the layer, so only the mean of many is a prediction. A state's shares are as our DFT code divides it among the atoms, and another division would give other shares.", "caution": "Some of these results are doubtful; see the notes after them.", "zero_of_the_shifts": "The blank only adds HfO₂ to HfO₂, which should shift nothing, yet its vacuum step lies 0.26 ± 0.05 V from that of the stack with no layer, for an unknown cause. So the zero of these shifts is unsure by about that much, and those from the blank were mostly more negative than the measured ones.", "threshold_shift_of_all_cells_V": {"mean": -0.411, "standard_error": 0.067, "cells": 126, "mean_from_the_stack_with_no_layer": -0.133}, "r2SCAN": {"vacuum_step_hafnia_less_silica_eV": -1.664, "slab_gap_eV": 1.9, "highest_filled_state_shares": {"O": 0.94, "Si": 0.01, "Hf": 0.01, "Ho": 0.01, "Ce": 0.01}, "lowest_empty_state_shares": {"O": 0.03, "Si": 0.0, "Hf": 0.0, "Ho": 0.0, "Ce": 0.96}, "threshold_shift_V": 0.688, "largest_force_left_eV_per_angstrom": 0.037, "dopants": {"Ce": {"effective_coordination_number": 3.18, "oxygen_bond_angstrom": 2.119, "share_of_its_oxygens_on_Si": 0.44, "share_of_its_oxygens_on_Hf": 0.22}, "Ho": {"effective_coordination_number": 5.4, "oxygen_bond_angstrom": 2.246, "share_of_its_oxygens_on_Si": 0.42, "share_of_its_oxygens_on_Hf": 0.58}}, "Si_O_Si_bridges": 41, "oxygens_on_one_Si": 14, "O_O_bonds": 0}, "structure_from_the_learned_potentials": {"cell_angstrom": [10.5, 10.5, 29.0], "elements": "O O O O O O Si O Si Si Si O O O O O Si Si Si O O O O O O Si Si Si O O O Si O O O O Si O O O O Si O O O O Si Si O O Si Si O O Si O O O O O Si Si Si Si O O O Si O O O Si O O Hf O O Hf O Hf O O O Hf O Hf O O O O Hf O Hf Hf Hf Hf O O O O O O Hf O O O Hf O Hf O O O O Hf O O Hf Hf O O O Hf O O Hf O Hf O O O Hf Hf O O O Hf Hf O O O O Hf O O O O Ho Ce Ho O Ho Ce O O O O O O O O O O Ho Ho Ho", "tags": "101110011011010001010010011000100001011110010000100011110011111001010101211122122221221112212111211211222111121122221212211221122111221221112221111111111111111111111", "positions_angstrom": [[7.917, 2.112, 10.269], [5.072, 6.774, 6.421], [1.23, 6.456, 9.755], [6.39, 5.618, 9.132], [3.568, 2.076, 12.494], [7.881, 7.636, 6.084], [1.552, 8.604, 6.426], [6.009, 9.039, 10.627], [4.761, 5.517, 9.504], [4.148, 9.952, 6.259], [6.719, 3.491, 16.439], [8.101, 7.502, 10.259], [2.979, 3.093, 6.328], [3.766, 0.616, 10.257], [3.766, 5.393, 8.151], [9.77, 1.144, 8.516], [4.413, 2.364, 6.56], [6.046, 9.616, 12.163], [8.202, 1.289, 8.92], [4.854, 4.337, 10.657], [1.189, 4.68, 7.91], [5.832, 3.13, 6.252], [10.47, 6.703, 14.462], [2.469, 7.542, 7.291], [9.342, 5.638, 5.363], [2.367, 6.689, 10.903], [3.467, 0.639, 11.856], [9.357, 4.074, 5.81], [6.7, 7.83, 8.276], [0.802, 9.751, 7.29], [3.906, 6.688, 10.288], [0.252, 5.694, 8.771], [4.373, 0.968, 5.712], [9.897, 6.681, 7.771], [2.63, 5.498, 5.828], [6.657, 8.519, 13.156], [3.447, 0.871, 8.713], [1.425, 10.139, 14.762], [0.649, 9.841, 9.866], [6.484, 2.996, 12.313], [2.158, 5.568, 12.016], [7.42, 2.819, 6.532], [1.883, 1.278, 8.53], [0.784, 7.89, 16.801], [0.444, 3.66, 5.722], [4.423, 2.023, 8.148], [1.805, 4.212, 6.453], [0.62, 0.262, 8.529], [7.045, 0.435, 12.168], [3.784, 10.035, 7.852], [9.432, 7.019, 6.23], [6.34, 7.835, 6.698], [4.518, 10.076, 12.528], [9.327, 5.236, 9.64], [7.182, 8.719, 9.566], [1.319, 5.015, 19.532], [8.34, 2.939, 5.124], [7.462, 1.465, 7.465], [5.081, 5.103, 13.146], [1.883, 0.192, 12.042], [5.946, 4.471, 11.922], [7.828, 5.873, 10.004], [1.02, 6.698, 15.69], [3.541, 6.37, 6.876], [8.438, 3.956, 7.208], [7.85, 10.154, 9.215], [2.795, 9.296, 5.554], [7.641, 1.924, 11.926], [5.598, 9.187, 6.134], [10.227, 9.305, 12.314], [0.24, 7.899, 5.687], [1.039, 9.445, 11.387], [7.906, 3.109, 21.858], [1.313, 8.2, 19.729], [2.613, 6.628, 19.82], [6.519, 1.382, 19.774], [7.906, 10.11, 21.859], [4.068, 1.355, 22.356], [6.364, 10.017, 17.888], [1.402, 6.604, 23.451], [7.95, 1.357, 23.816], [10.434, 6.606, 22.057], [10.434, 3.106, 22.059], [7.677, 3.08, 19.798], [2.697, 4.855, 23.827], [1.403, 3.104, 23.451], [1.054, 10.156, 18.126], [3.79, 6.545, 18.208], [9.057, 1.294, 20.157], [7.95, 4.856, 23.814], [6.657, 3.104, 23.445], [3.713, 3.382, 18.091], [9.32, 4.855, 22.343], [2.46, 3.092, 19.688], [5.156, 4.955, 18.526], [7.562, 10.154, 19.742], [0.256, 1.355, 23.871], [9.293, 6.616, 18.263], [6.38, 6.606, 18.187], [5.51, 1.354, 23.876], [6.478, 3.329, 18.094], [6.378, 1.934, 16.076], [1.403, 10.104, 23.451], [0.256, 4.856, 23.873], [2.656, 6.608, 21.869], [9.088, 4.88, 20.178], [10.245, 4.768, 18.327], [8.848, 9.686, 14.701], [2.276, 3.008, 16.18], [10.432, 10.104, 22.06], [8.944, 10.057, 18.178], [3.731, 1.39, 20.077], [5.181, 10.104, 22.064], [6.657, 6.603, 23.444], [2.697, 1.358, 23.828], [5.51, 8.353, 23.876], [5.159, 8.316, 18.309], [9.32, 1.355, 22.344], [1.104, 2.992, 17.922], [2.655, 3.109, 21.868], [7.907, 6.608, 21.858], [7.743, 6.625, 19.741], [9.764, 1.258, 16.334], [2.698, 8.357, 23.825], [4.069, 8.354, 22.354], [6.564, 8.394, 19.917], [10.276, 8.473, 18.471], [5.51, 4.854, 23.876], [7.949, 8.356, 23.813], [6.541, 4.873, 20.037], [2.419, 10.169, 19.745], [10.284, 1.338, 18.359], [0.256, 8.353, 23.873], [5.181, 3.104, 22.064], [3.216, 1.298, 16.366], [6.657, 10.103, 23.446], [9.32, 8.354, 22.343], [3.303, 4.382, 15.225], [4.746, 8.239, 16.306], [0.653, 5.243, 16.458], [5.181, 6.604, 22.062], [4.068, 4.854, 22.355], [2.655, 10.111, 21.869], [3.812, 4.843, 20.233], [3.842, 8.325, 20.213], [9.082, 8.369, 20.199], [3.019, 3.977, 13.095], [10.468, 0.688, 14.071], [2.691, 9.342, 16.259], [5.659, 4.737, 16.34], [8.775, 7.975, 13.363], [9.507, 4.493, 14.343], [8.945, 2.202, 12.875], [8.181, 3.92, 15.936], [2.049, 8.186, 11.433], [8.213, 5.771, 13.782], [1.098, 2.921, 14.502], [7.293, 5.261, 11.416], [9.108, 3.1, 18.357], [3.706, 9.884, 18.223], [2.534, 7.061, 15.24], [1.248, 1.422, 19.898], [4.914, 1.352, 17.959], [7.836, 0.209, 16.241], [4.59, 6.263, 15.136]]}, "structure_after_r2SCAN": {"cell_angstrom": [10.5, 10.5, 29.0], "elements": "O O O O O O Si O Si Si Si O O O O O Si Si Si O O O O O O Si Si Si O O O Si O O O O Si O O O O Si O O O O Si Si O O Si Si O O Si O O O O O Si Si Si Si O O O Si O O O Si O O Hf O O Hf O Hf O O O Hf O Hf O O O O Hf O Hf Hf Hf Hf O O O O O O Hf O O O Hf O Hf O O O O Hf O O Hf Hf O O O Hf O O Hf O Hf O O O Hf Hf O O O Hf Hf O O O O Hf O O O O Ho Ce Ho O Ho Ce O O O O O O O O O O Ho Ho Ho", "tags": "101110011011010001010010011000100001011110010000100011110011111001010101211122122221221112212111211211222111121122221212211221122111221221112221111111111111111111111", "positions_angstrom": [[7.911, 2.132, 10.247], [5.072, 6.774, 6.421], [1.242, 6.509, 9.701], [6.415, 5.611, 9.095], [3.648, 2.063, 12.445], [7.881, 7.636, 6.084], [1.552, 8.604, 6.426], [6.023, 9.032, 10.61], [4.789, 5.492, 9.475], [4.148, 9.952, 6.259], [6.912, 3.406, 16.144], [8.115, 7.487, 10.244], [2.979, 3.093, 6.328], [3.826, 0.59, 10.234], [3.766, 5.393, 8.151], [9.77, 1.144, 8.516], [4.413, 2.364, 6.56], [6.097, 9.605, 12.144], [8.202, 1.289, 8.92], [4.903, 4.269, 10.581], [1.189, 4.68, 7.91], [5.832, 3.13, 6.252], [10.616, 6.691, 14.184], [2.469, 7.542, 7.291], [9.342, 5.638, 5.363], [2.392, 6.663, 10.849], [3.532, 0.622, 11.829], [9.357, 4.074, 5.81], [6.7, 7.83, 8.276], [0.802, 9.751, 7.29], [3.949, 6.647, 10.288], [0.252, 5.694, 8.771], [4.373, 0.968, 5.712], [9.897, 6.681, 7.771], [2.63, 5.498, 5.828], [6.737, 8.5, 13.101], [3.447, 0.871, 8.713], [1.596, 10.127, 14.582], [0.69, 9.801, 9.824], [6.525, 2.976, 12.316], [2.117, 5.499, 11.902], [7.42, 2.819, 6.532], [1.883, 1.278, 8.53], [1.004, 7.873, 16.496], [0.444, 3.66, 5.722], [4.423, 2.023, 8.148], [1.805, 4.212, 6.453], [0.62, 0.262, 8.529], [7.097, 0.425, 12.143], [3.784, 10.035, 7.852], [9.432, 7.019, 6.23], [6.34, 7.835, 6.698], [4.572, 10.068, 12.526], [9.356, 5.219, 9.637], [7.198, 8.713, 9.558], [1.583, 4.962, 19.216], [8.34, 2.939, 5.124], [7.462, 1.465, 7.465], [5.12, 5.118, 13.012], [1.94, 0.18, 11.966], [5.993, 4.426, 11.842], [7.849, 5.86, 9.964], [1.195, 6.676, 15.388], [3.541, 6.37, 6.876], [8.438, 3.956, 7.208], [7.869, 10.149, 9.218], [2.795, 9.296, 5.554], [7.678, 1.915, 11.897], [5.598, 9.187, 6.134], [10.294, 9.277, 12.221], [0.24, 7.899, 5.687], [1.119, 9.407, 11.326], [8.186, 3.047, 21.545], [1.582, 8.138, 19.393], [2.872, 6.565, 19.506], [6.776, 1.318, 19.486], [8.185, 10.048, 21.546], [4.347, 1.294, 22.042], [6.582, 9.962, 17.614], [1.682, 6.542, 23.138], [8.229, 1.296, 23.503], [10.714, 6.544, 21.744], [10.713, 3.044, 21.746], [7.918, 3.019, 19.494], [2.976, 4.793, 23.514], [1.682, 3.042, 23.138], [1.284, 10.118, 17.84], [4.022, 6.453, 17.874], [9.318, 1.228, 19.856], [8.229, 4.795, 23.501], [6.936, 3.042, 23.132], [3.948, 3.295, 17.795], [9.599, 4.794, 22.03], [2.71, 3.039, 19.392], [5.407, 4.884, 18.223], [7.811, 10.09, 19.453], [0.536, 1.293, 23.558], [9.532, 6.572, 17.965], [6.616, 6.545, 17.892], [5.79, 1.292, 23.564], [6.697, 3.234, 17.8], [6.546, 1.862, 15.774], [1.682, 10.042, 23.138], [0.535, 4.794, 23.56], [2.936, 6.546, 21.556], [9.359, 4.831, 19.875], [10.486, 4.721, 18.035], [9.014, 9.617, 14.554], [2.517, 2.896, 15.94], [10.712, 10.043, 21.747], [9.173, 10.007, 17.879], [3.991, 1.329, 19.762], [5.46, 10.043, 21.751], [6.936, 6.542, 23.131], [2.977, 1.296, 23.515], [5.789, 8.292, 23.563], [5.393, 8.258, 18.02], [9.599, 1.293, 22.03], [1.329, 2.937, 17.637], [2.934, 3.048, 21.555], [8.187, 6.547, 21.545], [7.997, 6.568, 19.429], [9.945, 1.23, 16.07], [2.977, 8.295, 23.512], [4.349, 8.293, 22.041], [6.829, 8.327, 19.622], [10.515, 8.433, 18.169], [5.789, 4.793, 23.563], [8.228, 8.294, 23.5], [6.809, 4.806, 19.725], [2.654, 10.12, 19.446], [10.512, 1.29, 18.08], [0.535, 8.292, 23.56], [5.46, 3.043, 21.751], [3.454, 1.19, 16.125], [6.936, 10.042, 23.132], [9.6, 8.293, 22.03], [3.475, 4.343, 15.061], [4.929, 8.196, 16.043], [0.819, 5.236, 16.163], [5.461, 6.542, 21.749], [4.347, 4.792, 22.042], [2.934, 10.049, 21.556], [4.082, 4.783, 19.924], [4.122, 8.233, 19.9], [9.35, 8.32, 19.899], [3.088, 3.974, 12.968], [10.62, 0.66, 13.895], [2.909, 9.29, 15.993], [5.879, 4.668, 16.061], [8.857, 7.956, 13.235], [9.666, 4.501, 14.089], [9.022, 2.206, 12.772], [8.386, 3.827, 15.668], [2.136, 8.163, 11.405], [8.311, 5.779, 13.678], [1.288, 2.889, 14.282], [7.342, 5.203, 11.357], [9.344, 3.055, 18.065], [3.936, 9.819, 17.945], [2.708, 7.01, 14.93], [1.501, 1.376, 19.61], [5.134, 1.269, 17.686], [8.018, 0.184, 16.015], [4.74, 6.212, 14.951]]}, "notes_on_the_results": {"known_limit": "Where our DFT code holds a lanthanide's 4f shell in the core, it uses pslibrary's PAW files with an added f projector. That projector was set by agreement with VASP, so a repeat in VASP isn't wholly independent. "}, "run_times": ["melt and quench of 2 cells with the learned potential PET-MAD, 64 runs (165 atoms): 2,097 to 5,542 s each on 4 vCPUs (AMD EPYC, Intel Xeon).", "r²SCAN relaxation in our DFT code, 128 runs (165 atoms): 341 to 6,477 s each on 16 vCPUs (AMD EPYC, Intel Xeon).", "HSE06 single point in our DFT code, 4 runs (165 atoms): 601 to 777 s each on 16 vCPUs (AMD EPYC)."]}